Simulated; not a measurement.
{"formula": "TiNb14Sn", "space_group": "P4/mmm", "property": "optical response and colour of a metal", "method": {"name": "r²SCAN", "program": "dft", "known_error": "In our tests on 21 metals, its reflectance near 633 nm missed the measured one by 4 percentage points in the median, but by 19 to 28 in copper, TiN and AuAl₂, and in an earlier test by 38 in VN."}, "notes": ["The spectrum is that of independent particles, without local fields or spin–orbit coupling. The free electrons' damping isn't calculated, but taken as 0.1 eV. The transitions between bands are smeared by 0.1 eV, and their lifetimes, which would smooth peaks and dips, are left out.", "A reflectance is a flat surface's at normal incidence, and the colour is that of its mirror reflection in daylight. They and ε are means over polarisations. The film is free-standing and has that mean ε, and the sunlight is AM1.5G. The sphere is far smaller than the wavelength, and a value for a range is a mean over photon energy.", "The lowest plasmon is taken as the first energy at which ε₁ rises through zero with an ε₂ under 2, or under 5 if that zero is sharp. The strongest peak of energy loss can lie far higher. Over 8 eV ε₁ often grazes zero, so the plasmon can be many eV wide, and another zero could have counted. Its energy hasn't been tested against measurement."], "structure": {"cell": {"a": 6.633, "c": 6.618}, "sites": [["Ti", "1a", 0, 0, 0], ["Nb", "1b", 0, 0, 0.5], ["Nb", "1d", 0.5, 0.5, 0.5], ["Nb", "2e", 0, 0.5, 0.5], ["Nb", "2f", 0, 0.5, 0], ["Nb", "8r", 0.2446, 0.2446, 0.2584], ["Sn", "1c", 0.5, 0.5, 0]], "relaxed_in": "r²SCAN", "starting_structure": "a calculated one from the Alexandria database"}, "values": {"unscreened_plasma_energy_of_free_electrons_eV": 5.06, "polarisation_of_plasmon_and_onset": "none, as they are those of the mean ε", "lowest_plasmon_eV": 11.07, "interband_onset_eV": null, "reflectance_percent": {"450 nm": 54, "550 nm": 54, "633 nm": 63, "650 nm": 64}, "permittivity_at_633_nm": {"ε1": -8.1, "ε2": 20}, "interband_ε2": {"0.5 eV": 110, "0.75 eV": 68, "1 eV": 57, "1.25 eV": 38, "1.5 eV": 28, "2 eV": 19, "3 eV": 19, "5 eV": 16}, "plasmonic_quality_−ε1/ε2_at_633_nm": 0.4, "colour_CIELAB": {"L*": 79, "a*": 5, "b*": 2, "C*": 6}, "sunlight_absorbed_by_an_opaque_piece_percent": 33, "daylight_through_a_10_nm_film_percent": 23, "width_of_hyperbolic_range_eV": 0.0, "absorption_of_a_small_sphere_in_water_um2_per_um3": {"400 to 700 nm": 13, "700 to 1350 nm": 3.6}, "mean_interband_ε2_from_800_to_2500_nm": 55}, "ground_state": {"method": "r²SCAN", "program": "dft", "energy_above_hull_meV_per_atom": 43, "magnetic_order": "none"}, "notes_on_the_results": {"notes": ["The mean ε₁ first rises through zero at 2.42 eV, but with an ε₂ of 18 that is too damped to count as a plasmon. The lowest zero that is sharp, or has little loss, is the plasmon at 11.07 eV.", "Up to 8 eV, the mean ε₂ of the transitions between bands has a local peak of 21 at 4.4 eV. It is already over 1 at 0.3 eV, the lowest energy that is looked at, so no onset is given. A clear window, in which it stays under 1 just above the plasmon, is looked for only where the plasmon lies under 5 eV.", "The absorption of a small sphere of it in water has no strong, clear peak between 0.5 and 5 eV, but rises to 30 μm² per μm³ by 5 eV. The sphere's plasmon needs ε₁ near −3.5 and a small ε₂.", "From 2.38 eV to 2.53 eV, ε₁ is negative for one polarisation and positive for another, and that is the widest of several such stretches. But to count as hyperbolic it has to be larger in size than ε₂ in both, and no such range is 0.05 eV wide. Within that stretch it comes nearest at 2.45 eV, where ε is 0.69 + 18i across c and −0.66 + 18i along c."]}, "run_times": {"this_property": ["r²SCAN single point with independent-particle optics (16 atoms, 200 k-points, 100-point k-mesh for the optics, 270 bands, k·p interpolation between the k-points): 4.8 min on 4 vCPUs (Intel Xeon)."]}}